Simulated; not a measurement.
{"fragment": "Ni(cyclo[C(CHCH3)CHCHCHCH])", "formula": "NiC7H8", "face": "NiSi(010)", "about": "Part of a network of reactions for the thermal atomic layer deposition of NiSi on itself. The slab was cut from the crystal at rev-vdW-DF2's lattice (a = 5.156, b = 3.364, c = 5.600 Å), and is 6.7 Å thick, with its lowest 40% of atoms held and Ni and Si outermost. In rev-vdW-DF2 its surface energy is 16% above that of the lowest face that was tried, (111), at chemical potentials midway between those of the film's equilibria with its two neighbouring solids. In rev-vdW-DF2's tests of this slab with Cl, CO and an adatom, a finer k-mesh than the energies' moved an energy of adsorption by up to 0.01 eV (0.9%), a wider cell (where the site was the same) by 0.05 eV (3.9%), and more held layers by 0.03 eV (2.3%), where the percentages are of those energies' mean size. Large adsorbates in the wide cell also shift the top atoms sideways, by up to 0.5 Å, which those tests don't cover. ", "method": "Plane-wave PAW DFT. rev-vdW-DF2 made the structures and vibrations, from starts that learned potentials proposed, and r²SCAN+rVV10, optB88-vdW and RPBE are single points on those structures. optB88-vdW is close kin to rev-vdW-DF2, so their agreement shows little, and RPBE has no dispersion, so it binds large fragments too weakly. A star marks what is adsorbed. Each fragment is alone in its cell on a clean face, where a film that grows is crowded and rough. Energies are electronic, with no zero-point energy unless they say so. The slab is Ni40Si40, with its lowest 32 atoms held, in a cell of 1.16 nm² by 25 Å, with a dipole correction. Its k-mesh is 2×2 shifted for structures and 3×3 shifted for energies, which are extrapolated from a Gaussian smearing of 0.2 eV. Each energy had a search for lower electronic states. rev-vdW-DF2's also tested for a magnet, and the other methods have spin only where it found one. Free molecules and solids were relaxed in rev-vdW-DF2 too, in cells and meshes of their own, and each method has one cutoff for them and the slab. Atoms count as bonded within 1.22 times the sum of their covalent radii plus 0.1 Å, and hollows of different stacking aren't told apart. Wavenumbers are with the slab held still, so by the reduced mass the stretch of a bond to one of its atoms is too low, by up to about half where that atom is much the lighter.", "search": "The learned potential PET-MAD relaxed 112 starts, which were made by docking it at random sites. It then tried 96 changes to the lowest. Another learned potential relaxed 144 more starts. DFT relaxed 6 of the proposed structures. Its state came from none of those searches' starts, but from a second search or a saddle's descent.", "known_errors": ["Against 9 binding energies of H, O and small molecules on Ru, Rh and Ir, derived from measurements, the mean absolute error was 0.33 eV (29% of the mean size) in rev-vdW-DF2, 0.49 (43%) in r²SCAN+rVV10, 0.33 (29%) in optB88-vdW and 0.29 (25%) in RPBE. In rev-vdW-DF2, all of them were too strong. RPBE's error is mostly that of NH₃ and two alkanes, which it binds too weakly or not at all. In rev-vdW-DF2, 7 differences between them of over 0.2 eV (0.61 on average) were 25% off, and 100% had the right sign. So rev-vdW-DF2 missed our pass mark (0.2 eV and 25%, with differences under 50% off and 85% right in sign). Trends between faces are barely tested. No measured case had a halogen, a precursor or a large ligand, or was on Mo or a compound.", "In all 26 whole reactions that were checked against tabulated enthalpies (of metal halides, carbonyls and RuO₄), all four methods put the way from the gaseous precursor to the film too far uphill, by a mean 1.6 to 1.9 eV a molecule (47% to 57% of the mean size). Their spread doesn't show this error, and how it's shared among the steps is unknown.", "A random 75 early fragments were searched again, about three times as hard and from another seed. In rev-vdW-DF2 that found a state over 0.1 eV lower (3% of a mean formation energy) in 6 of them, by at most 0.8 eV. The larger ones among them had had about 50 to 65 starts on PET-MAD, where later ones have 112."], "first_starts_that_became_something_else_on_PET-MAD": {"Ni(cyclo[C(CHCH3)CCHCHCH])* + H*": 1}, "formation_energy_eV": {"reaction": "Ni(solid) + 7 CH4(g) → Ni(cyclo[C(CHCH3)CHCHCHCH])* + 10 H2(g)", "rev-vdW-DF2": 5.06, "r²SCAN+rVV10": 5.6, "optB88-vdW": 5.17, "RPBE": 7.44, "range": "2.38 eV, 41% of their mean size (0.54 eV without RPBE)", "signs": "agree"}, "in_rev-vdW-DF2": {"bonded": "Ni to 4 Ni and 3 Si; C to 1 Si (×3); C to 1 Ni (×2)", "bonds_to_the_slab_Å": {"Ni1–Si(s)": [2.18, 2.21, 2.34], "Ni1–Ni(s)": [2.4, 2.57, 2.61, 2.63], "C6–Si(s)": [2.15], "C9–Ni(s)": [2.2], "C11–Ni(s)": [2.17], "C13–Si(s)": [1.94], "C15–Si(s)": [1.97]}, "own_bonds_Å": {"C2–C6": 1.53, "C6–C8": 1.44, "C8–C9": 1.43, "C9–C11": 1.41, "C11–C13": 1.51, "C8–C15": 1.49, "C13–C15": 1.55}, "bader_charge_e": -1.73, "bader_charges_e": {"Ni1": -0.28, "C2": 0.03, "C6": -0.35, "C8": -0.02, "C9": -0.1, "C11": -0.12, "C13": -0.56, "C15": -0.55}, "work_function_eV": {"clean": 5.01, "with_it": 4.09}, "d_band_centre_of_the_bonded_atoms_when_clean_eV": -1.97, "largest_move_of_a_slab_atom_Å": 0.4, "poses_and_their_eV_above_it_on_the_structures_mesh": [["Ni to 4 Ni and 3 Si; C to 1 Si (×3); C to 1 Ni (×2)", 0.0], ["Ni to 1 Ni and 2 Si; C to 1 Si", 0.14], ["Ni to 1 Ni and 2 Si; C to 1 Si", 0.24], ["Ni to 3 Ni and 3 Si; C to 1 Si (×2); C to 1 Ni (×2)", 0.34], ["Ni to 3 Ni and 4 Si; C to 1 Si; C to 1 Ni (×3)", 0.39], ["Ni to 1 Ni and 2 Si; C to 1 Si", 0.55]], "structure_Å": "Ni1 0.00 0.00 0.46; C2 -2.35 -0.32 2.96; H3 -2.12 0.75 2.83; H4 -2.20 -0.58 4.02; H5 -3.41 -0.46 2.72; C6 -1.45 -1.16 2.07; H7 -0.36 -0.93 2.23; C8 -1.67 -2.58 2.02; C9 -2.93 -3.23 2.20; H10 -3.82 -2.72 2.58; C11 -2.78 -4.63 2.12; H12 -3.48 -5.35 2.53; C13 -1.35 -4.97 1.78; H14 -0.87 -5.71 2.44; C15 -0.63 -3.60 1.73; H16 0.19 -3.54 2.47; Si(s) 1.03 0.07 -1.64; Ni(s) -0.56 -1.60 -1.52; Ni(s) -1.16 1.01 -1.60; Si(s) 0.21 2.14 0.06; Si(s) -2.07 -0.67 0.07; Ni(s) 1.82 -1.48 -0.08; Ni(s) 2.34 1.06 -0.11; Ni(s) -3.54 -3.93 0.21; Si(s) -1.84 -5.61 0.01; Si(s) 0.29 -3.17 0.04"}, "notes_on_the_results": {"doubts": ["It is 0.14 eV higher in rev-vdW-DF2 in the lowest pose found with no bond past the usual limit."]}, "run_times": ["a search for a fragment's poses with the learned potential PET-MAD (96 atoms): 703 s on 16 vCPUs (AMD EPYC).", "relaxations with a learned potential, and not DFT (96 atoms): 32 s on one shared H100.", "rev-vdW-DF2 relaxation of a slab, 7 runs (80 to 96 atoms): 40 to 572 s each on 16 vCPUs (AMD EPYC, Intel Xeon).", "rev-vdW-DF2 single point on a slab, with a search for lower electronic states, 3 runs (80 to 96 atoms): 38 to 1,076 s each on 16 vCPUs (Intel Xeon).", "r²SCAN+rVV10 single point on a slab, with a search for lower electronic states, 2 runs (80 to 96 atoms): 163 to 477 s each on 16 vCPUs (AMD EPYC, Intel Xeon).", "optB88-vdW single point on a slab, with a search for lower electronic states, 2 runs (80 to 96 atoms): 35 to 150 s each on 16 vCPUs (AMD EPYC, Intel Xeon).", "RPBE single point on a slab, with a search for lower electronic states, 2 runs (80 to 96 atoms): 28 to 102 s each on 16 vCPUs (AMD EPYC, Intel Xeon).", "rev-vdW-DF2 force constants of an adsorbate by finite differences in the DFT code, 3 runs (96 atoms): 1,086 to 1,841 s each on 16 vCPUs (Intel Xeon)."]}